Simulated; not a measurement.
{"formula": "YSF", "space_group": "P4/nmm", "property": "band gap's change with temperature", "method": {"name": "the non-adiabatic theory of Allen, Heine and Cardona, with r²SCAN's electrons and harmonic phonons from displaced atoms in a supercell, and a learned potential's thermal expansion", "program": "VASP 6.6.1, with our DFT code for the Born charges, the electronic permittivity and the expansion's effect on the gap; UPET 0.3.1 for the learned potentials; phonopy 4.13.0 to test the phonons; and our own scripts for the force constants, the longest polar waves, Fröhlich's estimate and the expansion", "known_error": "In our tests on tetrahedral group IV, III–V and II–VI semiconductors, 12 slopes near 300 K were typically 12% off measurement, mostly too gentle, and 15 zero-point shifts 40% off (most against the values in Miglio et al., arXiv:2011.12765), mostly too large in size, but other crystals may err far more: in LiH the method missed nearly all of the gap's measured fall from 0 to 300 K."}, "notes": ["Each shift, and each change of the cell, is from the static crystal, whose atoms are at rest. A band edge's shift is positive upward in energy. The edges' wave vectors are the ground state's, and a real or warm crystal may order its valleys otherwise. Excitons, spin–orbit coupling and the phonons' anharmonicity are left out.", "The thermal expansion is by the quasi-harmonic approximation to first order, in the learned potential PET-OMAD, on a structure that the potential relaxed and DFT didn't. Its strains are put on the cell that is given, and DFT gives their effect on the gap.", "Such potentials' expansions are typically 10 to 20% off measurement, and sometimes far more, and they often err on which axis expands more.", "The phonons were calculated in one supercell, of 96 atoms and with one wave vector for its electrons, and interpolated to a mesh of 24×24×14, with a correction for longer polar waves.", "A broadening of the levels by 20 meV leaves the polar phonons' part of the slope unsure by about 20%, and usually too steep.", "Fröhlich's binding, αħω, is what the field of the polar phonons alone would give a carrier at its band edge, and is only for comparison. Its mass is the square of the mean of √m over directions and over the edge's bands, a polar phonon's energy from the edge.", "The gap at 300 K is the ground state's gap plus the shift, so it has that gap's error.", "The remaining notes are on the crystal's structure and ground state.", "The gap in r²SCAN is typically 20 to 30% too narrow, by our tests."], "caution": "Some of these results are doubtful; see the notes after them.", "values": {"slope_at_300_K_meV_per_K": -0.28, "zero_point_shift_meV": -149, "shift_at_300_K_meV": -189, "change_from_0_to_300_K_meV": -40, "band_gap_at_300_K_in_r²SCAN_eV": 1.58, "by_vibrations_at_a_fixed_lattice": {"slope_at_300_K_meV_per_K": -0.38, "zero_point_shift_meV": -167, "shift_at_300_K_meV": -227}, "by_thermal_expansion": {"slope_at_300_K_meV_per_K": 0.1, "zero_point_shift_meV": 18, "shift_at_300_K_meV": 38}, "valence_edge_at_a_fixed_lattice": {"at": "Γ", "slope_at_300_K_meV_per_K": 0.28, "zero_point_shift_meV": 109, "shift_at_300_K_meV": 155}, "conduction_edge_at_a_fixed_lattice": {"at": "Γ", "slope_at_300_K_meV_per_K": -0.1, "zero_point_shift_meV": -58, "shift_at_300_K_meV": -72}, "frohlich_coupling": {"hole": 1.9, "electron": 1.4}, "frohlich_binding_meV": {"hole": 91, "electron": 66}, "frohlich_mass_m_e": {"hole": 0.8, "electron": 0.43}, "mean_electronic_permittivity": 5.3, "mean_static_permittivity": 15.3, "mean_polar_phonon_meV": 47, "mean_phonon_meV": 29, "rms_displacement_along_one_axis_pm": {"F": {"0 K": 5.9, "300 K": 8.8}, "S": {"0 K": 4.7, "300 K": 7.4}, "Y": {"0 K": 3.7, "300 K": 7.0}}, "volume_change_in_a_learned_potential_percent": {"0 K": 0.73, "300 K": 1.53}, "axes_change_at_300_K_in_a_learned_potential_percent": {"a": 0.53, "c": 0.46}}, "structure": {"origin_choice": 2, "cell": {"a": 3.777, "c": 6.822}, "sites": [["Y", "2c", 0.25, 0.25, 0.227], ["S", "2c", 0.25, 0.25, 0.6457], ["F", "2a", 0.75, 0.25, 0]], "relaxed_in": "r²SCAN", "starting_structure": "a calculated one from the Materials Project"}, "ground_state": {"method": "r²SCAN", "program": "our DFT code", "energy_above_hull_meV_per_atom": 0, "band_gap_eV": 1.77, "magnetic_order": "none"}, "notes_on_the_results": {"notes": ["A second learned potential, PET-MAD, gives its own expansion, likewise of a structure that it relaxed, which moves the gap by +15 meV at 0 K and +32 meV at 300 K, with a slope of +0.082 meV/K.", "Halving that mesh moves the shifts at 0 and 300 K by 20 and 9 meV, and the slope by 0.08 meV/K, so they are rough.", "In VASP's runs for the vibrations, the gap between the wave vectors of the ground state's edges is 1.78 eV before any shift.", "The remaining notes are on the crystal's structure and ground state.", "Only estimates put some other structures of this formula higher, so one may still be lower. They rest partly on a stored DFT result in our DFT code's r²SCAN, and partly on a structure that a learned potential relaxed, and DFT didn't."]}, "run_times": {"this_property": ["Our DFT code, r²SCAN single point, 8 runs (6 atoms): from 5 s (150 k-points) to 7 s (384 k-points) on 4 vCPUs (AMD EPYC), summing to 48 s.", "Our DFT code, r²SCAN DFPT permittivity and Born charges with their ground state (6 atoms, 150 k-points, further k-points of its own for the field's response): 16 s on 4 vCPUs (AMD EPYC).", "The learned potential PET-OMAD, relaxation, and quasi-harmonic phonons in supercells (6-atom unit cell): 91 s on 4 vCPUs (AMD EPYC).", "Our DFT code, r²SCAN single point with band energies, 7 runs (6 atoms, 100 k-points, bands at 43 k-points): 6 to 8 s each on 4 vCPUs (AMD EPYC), summing to 47 s.", "The learned potential PET-MAD, relaxation, and quasi-harmonic phonons in supercells (6-atom unit cell): 1.7 min on 4 vCPUs (AMD EPYC)."]}}